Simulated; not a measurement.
{"material": "PbI₂ on HfNBr", "family": "stacked monolayers of unlike semiconductors", "design": {"first": "HfNBr", "second": "PbI2"}, "what": "The band offsets of one monolayer on another. The barrier for an electron is the second sheet's conduction edge less the first's, and for a hole the first's valence edge less the second's. Where a sheet's two faces are of different elements, the one named last faces the other sheet. A polar sheet's free structure may be given either way up. No sheet's stability was tested. Structures are Cartesian, in Å.", "method": "The programs are VASP 6.6.1 (our patched build r9) and our DFT code, both without spin polarisation. Each free sheet is relaxed in r²SCAN+rVV10 in VASP, within its structure type, after a rough relaxation in PBEsol. Its band edges against the vacuum are from HSE06 in VASP, plus a shift by spin–orbit coupling. Its r²SCAN edges, which are given for comparison, are also VASP's, without the coupling. For HfNBr, the spin–orbit shift is from r²SCAN in VASP. For PbI₂, the spin–orbit shift is the difference between HSE06's bands with and without the coupling, in our DFT code. That sheet's bands are then interpolated onto a finer k-mesh, with the help of r²SCAN's bands with the coupling, also from our DFT code. A slightly strained common cell gives the spacing, the binding and the dipole that joining makes, which is added to the offsets. The stack is relaxed in r²SCAN+rVV10 in VASP, with no dipole correction. Its binding and dipole are from single points in r²SCAN+rVV10 in our DFT code, with a dipole correction and without spin–orbit coupling. The common cell stands for a twisted or incommensurate stack, on which the spacing and binding depend. The sheets' mixing of states and screening of each other are left out, as are excitons, and an alloy is one ordered cell. The check against measurements used only VASP, with spin–orbit shifts from r²SCAN, so the steps in our DFT code are untested against measurement.", "check_against_measurements": {"summary": "No barrier for electrons was scored against a measurement in this family. Five between dichalcogenides of Mo, W or Pt were missed by 0.07 eV on average (Baranowski 2017, Li 2021, Catanzaro 2023, Zhao 2024, Zhang 2025). The one that was found for another sheet, from MoS₂ into BN, is converted from two measurements for holes that disagree (Xing 2020, Huberich 2026), and the calculation is 1.3 eV under their mean. The barrier for holes failed its check, mostly through doubtful measurements that it missed by up to 2.8 eV, as from WSe₂ into SnS₂ (Zribi 2019). It was 0.4 to 0.5 eV too small into BN from three dichalcogenides (Ulstrup 2019, Sushko 2020, Magorrian 2022), and 0.4 too large from MoSe₂ into PbI₂ (Xiao 2020). From WS₂ into GaS it is 0.97 eV, against 0.58 for stoichiometric GaS and 0.92 for a sulphur-poor film (Lu 2021). The least change below is a guess from those misses. No binding energy was checked.", "properties": {"barrier for electrons": {"bar": "unchecked", "least_change_taken_as_resolved": "0.6 eV"}}, "failed": {"barrier for holes": "an error in a change of 1.12 eV, against a bar of 0.35 and 1.07 for predicting no change, mostly through three doubtful measurements among nine"}}, "caution": "Some of these results are doubtful; see the notes after them.", "first": {"name": "HfNBr", "formula": "HfNBr", "structure_type": "like β-ZrNCl", "edges_against_the_facing_vacuum_eV": {"r2SCAN": {"valence": -6.532, "conduction": -4.19}, "HSE06": {"valence": -6.974, "conduction": -3.95}, "HSE06_with_spin_orbit_shift": {"valence": -6.949, "conduction": -3.977}}, "edges_in_this_cell's_zone": ["0.17 Å⁻¹ from Γ", "K"], "gap_eV": 2.972, "least_direct_gap_eV": 3.448, "vacuum_rise_from_far_to_facing_side_eV": 0.0, "before_relaxing": {"symbols": ["Br", "Hf", "N", "N", "Hf", "Br"], "cell": [[3.62, 0.0, 0.0], [-1.81, 3.135012, 0.0], [0.0, 0.0, 20.620879]], "positions": [[1.81, 1.045004, 7.0], [0.0, 0.0, 9.010439], [-0.0, 2.090008, 9.460439], [0.0, 0.0, 11.160439], [-0.0, 2.090008, 11.610439], [1.81, 1.045004, 13.620879]]}, "relaxed": {"symbols": ["Br", "Hf", "N", "N", "Hf", "Br"], "cell": [[3.603052, 0.0, 0.0], [-1.801526, 3.120334, 0.0], [0.0, 0.0, 20.526347]], "positions": [[1.801526, 1.040111, 7.0], [0.0, -0.0, 8.972012], [0.0, 2.080223, 9.402258], [0.0, -0.0, 11.124088], [0.0, 2.080223, 11.554334], [1.801526, 1.040111, 13.526347]]}}, "second": {"name": "PbI2", "formula": "PbI2", "structure_type": "octahedra, like CdI₂", "edges_against_the_facing_vacuum_eV": {"r2SCAN": {"valence": -6.648, "conduction": -3.652}, "HSE06": {"valence": -6.923, "conduction": -3.611}, "HSE06_with_spin_orbit_shift": {"valence": -6.747, "conduction": -4.297}}, "edges_in_this_cell's_zone": ["0.29 Å⁻¹ from Γ", "Γ"], "gap_eV": 2.45, "least_direct_gap_eV": 2.702, "vacuum_rise_from_far_to_facing_side_eV": 0.0, "before_relaxing": {"symbols": ["I", "Pb", "I"], "cell": [[4.4902, 0.0, 0.0], [-2.2451, 3.888627, 0.0], [0.0, 0.0, 17.543427]], "positions": [[0.0, 2.592418, 7.0], [0.0, 0.0, 8.771713], [2.2451, 1.296209, 10.543427]]}, "relaxed": {"symbols": ["I", "Pb", "I"], "cell": [[4.564774, 0.0, 0.0], [-2.282387, 3.95321, 0.0], [0.0, 0.0, 17.767776]], "positions": [[-0.0, 2.635473, 7.0], [-0.0, 0.0, 8.883888], [2.282387, 1.317737, 10.767776]]}}, "alignment": "type I, with both carriers lowest in PbI₂", "barriers_from_first_into_second_eV": {"electron": -0.299, "hole": -0.224}, "stack": {"principal_strains": [[-0.0209, -0.0209], [0.0223, 0.0223]], "spacing_A": 3.631, "rigid_binding_meV_per_A2": 10.4, "rise_of_second_sheet_by_the_dipole_eV": 0.021, "before_relaxing": {"symbols": ["Br", "Hf", "N", "N", "Hf", "Br", "Br", "Hf", "N", "N", "Hf", "Br", "Br", "Hf", "N", "N", "Hf", "Br", "Br", "Hf", "N", "N", "Hf", "Br", "Br", "Hf", "N", "N", "Hf", "Br", "Br", "Hf", "N", "N", "Hf", "Br", "Br", "Hf", "N", "N", "Hf", "Br", "I", "Pb", "I", "I", "Pb", "I", "I", "Pb", "I", "I", "Pb", "I"], "cell": [[9.333341, 0.0, 0.0], [4.66667, 8.082911, 0.0], [0.0, 0.0, 27.804123]], "positions": [[10.000008, 7.31311, 7.0], [11.333342, 5.773508, 8.972012], [9.33334, 5.388607, 9.402258], [11.333342, 5.773508, 11.124088], [9.33334, 5.388607, 11.554334], [10.000008, 7.31311, 13.526347], [7.333339, 5.003707, 7.0], [8.666673, 3.464105, 8.972012], [6.666672, 3.079204, 9.402258], [8.666673, 3.464105, 11.124088], [6.666672, 3.079204, 11.554334], [7.333339, 5.003707, 13.526347], [4.666671, 2.694304, 7.0], [6.000005, 1.154702, 8.972012], [4.000003, 0.769801, 9.402258], [6.000005, 1.154702, 11.124088], [4.000003, 0.769801, 11.554334], [4.666671, 2.694304, 13.526347], [2.000002, 0.384901, 7.0], [8.000006, 6.928209, 8.972012], [6.000004, 6.543309, 9.402258], [8.000006, 6.928209, 11.124088], [6.000004, 6.543309, 11.554334], [2.000002, 0.384901, 13.526347], [4.000003, 6.158408, 7.0], [5.333337, 4.618806, 8.972012], [3.333336, 4.233906, 9.402258], [5.333337, 4.618806, 11.124088], [3.333336, 4.233906, 11.554334], [4.000003, 6.158408, 13.526347], [10.666675, 3.849005, 7.0], [2.666669, 2.309403, 8.972012], [10.000007, 1.924503, 9.402258], [2.666669, 2.309403, 11.124088], [10.000007, 1.924503, 11.554334], [10.666675, 3.849005, 13.526347], [8.000007, 1.539602, 7.0], [0.0, 0.0, 8.972012], [12.000009, 7.69801, 9.402258], [0.0, 0.0, 11.124088], [12.000009, 7.69801, 11.554334], [8.000007, 1.539602, 13.526347], [4.97667, 2.864304, 20.804123], [2.643335, 4.211455, 18.920235], [2.643335, 1.517152, 17.036347], [9.64334, 2.864304, 20.804123], [7.310005, 4.211455, 18.920235], [7.310006, 1.517152, 17.036347], [7.310005, 6.905759, 20.804123], [0.31, 0.17, 18.920235], [4.976671, 5.558607, 17.036347], [11.976675, 6.905759, 20.804123], [4.97667, 0.17, 18.920235], [9.643341, 5.558607, 17.036347]]}, "relaxed": {"symbols": ["Br", "Hf", "N", "N", "Hf", "Br", "Br", "Hf", "N", "N", "Hf", "Br", "Br", "Hf", "N", "N", "Hf", "Br", "Br", "Hf", "N", "N", "Hf", "Br", "Br", "Hf", "N", "N", "Hf", "Br", "Br", "Hf", "N", "N", "Hf", "Br", "Br", "Hf", "N", "N", "Hf", "Br", "I", "Pb", "I", "I", "Pb", "I", "I", "Pb", "I", "I", "Pb", "I"], "cell": [[9.333341, 0.0, 0.0], [4.66667, 8.082911, 0.0], [0.0, 0.0, 27.941783]], "positions": [[9.999924, 7.312492, 7.000086], [11.332285, 5.77283, 8.996081], [9.333038, 5.389163, 9.454873], [11.33158, 5.772801, 11.18706], [9.333243, 5.388701, 11.647629], [9.999715, 7.319675, 13.646639], [7.333843, 5.003992, 7.0], [8.666865, 3.46532, 8.995805], [6.667483, 3.079557, 9.453957], [8.667414, 3.466191, 11.186164], [6.667185, 3.079422, 11.644423], [7.333343, 5.001169, 13.651926], [4.666534, 2.694278, 7.001362], [5.998963, 1.154988, 8.995805], [3.999216, 0.768685, 9.454618], [5.998313, 1.156058, 11.185975], [4.000009, 0.769453, 11.646384], [4.669653, 2.69568, 13.653459], [1.999585, 0.384511, 7.000605], [8.000459, 6.927644, 8.996238], [6.001016, 6.541723, 9.453825], [8.000455, 6.92735, 11.188159], [5.999806, 6.542924, 11.643848], [1.994937, 0.376389, 13.635853], [3.999993, 6.158866, 7.000644], [5.333218, 4.618317, 8.996165], [3.332705, 4.234417, 9.454771], [5.332926, 4.618072, 11.18796], [3.33293, 4.234216, 11.646183], [3.991139, 6.163919, 13.631974], [10.666256, 3.849339, 7.000198], [2.667345, 2.309599, 8.996279], [10.00075, 1.925677, 9.453401], [2.668316, 2.309488, 11.188292], [10.000339, 1.924396, 11.64144], [10.669111, 3.846796, 13.648735], [8.000545, 1.539315, 7.000594], [0.000366, -0.000436, 8.995998], [11.99857, 7.697836, 9.45308], [0.00093, -0.001011, 11.182679], [11.999697, 7.698405, 11.640501], [8.008587, 1.539938, 13.620445], [4.975848, 2.864241, 20.941002], [2.642742, 4.210103, 19.103105], [2.647753, 1.52759, 17.268265], [9.645987, 2.862669, 20.940711], [7.309933, 4.213923, 19.105533], [7.296642, 1.515764, 17.286133], [7.307623, 6.905966, 20.941783], [0.311959, 0.169524, 19.106829], [4.988342, 5.551895, 17.272493], [11.977702, 6.907247, 20.940312], [4.97621, 0.169416, 19.10509], [9.640942, 5.556289, 17.260413]]}}, "notes_on_the_results": {"warnings": ["One barrier is too near zero for this method to settle the type of alignment."]}, "run_times": ["HSE06 bands of a free sheet in our DFT code, on 12×12 k-points (3 atoms): 80 s on 16 vCPUs (Intel Xeon).", "HSE06 bands of a free sheet with spin–orbit coupling in our DFT code, on 12×12 k-points (3 atoms): 552 s on 16 vCPUs (Intel Xeon).", "r²SCAN bands of a free sheet with spin–orbit coupling in our DFT code, on 24×24 k-points (3 atoms): 36 s on 16 vCPUs (Intel Xeon).", "single point in r²SCAN+rVV10, in our DFT code, 3 runs (12 to 54 atoms): 40 to 101 s each on 8 vCPUs (AMD EPYC, Intel Xeon)."]}